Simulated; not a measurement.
{"formula": "Os2Si3", "space_group": "Pbcn", "property": "relaxed structure and ground state", "method": {"name": "revPBE", "program": "dft", "in_general": "The crystal is relaxed with density functional theory in a plane-wave PAW code, using revPBE, a GGA functional, with spin. DFT starts from a learned potential's guess (PET-MAD or PET-OMat) where that lies near the starting structure, and from the starting structure too where the guess goes far. A few collinear magnetic orders are tried wherever a moment survives, and the relaxation keeps the starting symmetry unless such an order lowers it. All this is at 0 K, for perfectly ordered crystals, without zero-point energy, spin–orbit coupling, a Hubbard U or long-range dispersion forces."}, "structure": {"cell": {"a": 11.269, "b": 9.048, "c": 5.638}, "sites": [["Os", "4c", 0, 0.0378, 0.25], ["Os", "4c", 0, 0.5759, 0.25], ["Os", "8d", 0.2451, 0.1868, 0.2378], ["Si", "8d", 0.0738, 0.2055, 0.9437], ["Si", "8d", 0.1303, 0.3929, 0.3959], ["Si", "8d", 0.1814, 0.0634, 0.5906]], "relaxed_in": "revPBE", "starting_structure": "a calculated one from the Materials Project", "before_relaxation": {"space_group": "Pbcn", "cell": {"a": 11.195, "b": 8.966, "c": 5.598}, "sites": [["Os", "4c", 0, 0.0371, 0.25], ["Os", "4c", 0, 0.577, 0.25], ["Os", "8d", 0.2448, 0.1872, 0.2374], ["Si", "8d", 0.0745, 0.2043, 0.9418], ["Si", "8d", 0.1312, 0.3951, 0.397], ["Si", "8d", 0.1809, 0.0633, 0.5894]]}}, "values": {"volume_Å3_per_atom": 14.37, "density_g_per_cm3": 10.74, "formation_energy_eV_per_atom": -0.42, "band_gap_eV": 0.85, "least_direct_gap_eV": 0.85, "magnetic_order": "none"}, "notes_on_the_results": {"notes": ["Relaxed Os₂Si₃: space group Pbcn, 40 atoms in the primitive cell, 14.37 Å³ per atom, 10.74 g/cm³", "Neighbours: Os1 has 8 Si at 2.41 to 2.81 Å and 4 Os (2 at 2.90 and 2 at 3.07 Å). Os2 has 6 Si (2 at 2.36, 2 at 2.41 and 2 at 2.49 Å) and 4 Os (2 at 3.04 and 2 at 3.14 Å). Os3 has 7 Si at 2.39 to 2.55 Å and 4 Os (3 at 3.04 and 1 at 3.07 Å). Si1 has 5 Os at 2.41 to 2.59 Å and 3 Si (1 at 2.66, 1 at 2.74 and 1 at 2.84 Å). Si2 has 4 Os (1 at 2.36, 1 at 2.44 and 2 at 2.49 Å) and 2 Si at 2.76 and 2.84 Å. Si3 has 5 Os at 2.39 to 2.81 Å and 4 Si (1 at 2.66, 1 at 2.76 and 2 at 2.84 Å).", "Formation energy: −0.420 eV per atom, from hcp Os (space group P6_3/mmc) and Si (space group Fd-3m).", "Magnetism: no moments survive from a start with parallel spins.", "Band gap (revPBE): 0.85 eV, direct, at Γ."]}, "run_times": {"this_calculation": ["The learned potential PET-MAD, first guess at the structure, which DFT may not use (40 atoms): 28 s on 4 vCPUs (AMD EPYC).", "revPBE single point, 2 runs (40 atoms): 35 s (64 k-points) and 1.7 min (16 k-points, spin-polarised) on 4 vCPUs.", "revPBE single point (40 atoms, 72 k-points): 14 s on 16 vCPUs (AMD EPYC).", "revPBE relaxation (40 atoms, 32 k-points, 6 steps): 14 s on 16 vCPUs (AMD EPYC).", "revPBE single point with band energies, 3 runs (40 atoms, 54 k-points): from 9 s (bands at 6 k-points) to 27 s (bands at 69 k-points) on 16 vCPUs (AMD EPYC), summing to 47 s.", "Together these used 31 vCPU-minutes."]}}